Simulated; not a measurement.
{"formula": "Cs2Ac2NpSe6", "space_group": "C2/m", "property": "band gap", "method": {"name": "HSE06, without phonons or spin–orbit coupling", "program": "dft", "known_error": "We have no test on such magnets, and in our tests on four magnetic dioxides of actinides HSE06 missed the measured gap by 0.3 eV on average."}, "notes": ["Whether the gap is direct is judged in the zone of the magnetic cell, which is twice as large as the crystal's primitive cell and folds its bands.", "Spin–orbit coupling, which is left out, splits a partly filled f shell, and may change this gap markedly.", "The remaining notes are on the crystal's structure and ground state.", "A partly filled 5f shell has several states in r²SCAN, and a calculation can end in one that is up to 0.1 eV per atom above the lowest, with another gap and another ranking of the magnetic orders.", "The ground state's moments on neptunium are the spins alone, without the orbital moments that spin–orbit coupling brings. The real moments on neptunium, and their order, may be quite different, or they may vanish.", "r²SCAN puts the filled 5f levels of neptunium too high and the empty ones too low, so the real gap may be much wider than r²SCAN's.", "r²SCAN+rVV10 can choose the wrong magnetic order, or give one to a crystal that really has none."], "caution": "The crystal's structure or ground state is in some doubt; see the notes after the results.", "values": {"band_gap_eV": 2.49, "gap_type": "direct", "least_direct_gap_eV": 2.49, "band_gap_with_spin_orbit_eV": null}, "structure": {"cell": {"a": 7.744, "b": 13.252, "c": 8.821, "beta": 107.38}, "sites": [["Cs", "4g", 0, 0.1724, 0], ["Ac", "4h", 0, 0.3343, 0.5], ["Np", "2c", 0, 0, 0.5], ["Se", "4i", 0.24, 0, 0.3106], ["Se", "8j", 0.2191, 0.155, 0.6894]], "relaxed_in": "r²SCAN+rVV10", "starting_structure": "a calculated one from the Alexandria database"}, "ground_state": {"method": "r²SCAN+rVV10", "program": "dft", "energy_above_hull_meV_per_atom": 45, "band_gap_eV": 1.41, "band_gap_with_spin_orbit_eV": 1.23, "magnetic_order": "antiferromagnetic"}, "notes_on_the_results": {"notes": ["HSE06 with spin–orbit coupling isn't set up here for magnets. The change that the coupling makes in r²SCAN+rVV10 would leave a gap of 2.31 eV, but what it does to this partly filled shell there needn't hold in HSE06.", "The remaining notes are on the crystal's structure and ground state.", "The ground state's band edges weren't searched for again with spin–orbit coupling, so its gap with that may be too wide."]}, "run_times": {"this_property": ["HSE06 single point with band energies, 2 runs (22 atoms, 6 k-points, bands at 3 k-points, spin-polarised): 19 to 20 min each on 32 vCPUs (Intel Xeon).", "PBEsol+U single point, 2 runs (22 atoms, 4 k-points, spin-polarised): 71 s to 11 min each on 4 vCPUs (Intel Xeon).", "PBEsol+U search for the lowest filling of the orbitals (22 atoms, 4 k-points, spin-polarised, light settings): 6.7 min on 4 vCPUs (Intel Xeon).", "Together these used 22 vCPU-hours."]}}